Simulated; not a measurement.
{"material": "amorphous Ga₀.₈Y₀.₂O₁.₅ on 4H-SiC", "family": "amorphous insulators on GaN and silicon carbide", "design": {"channel": "4H-SiC", "host": "Ga", "guest": "Y", "share": 0.2, "nitrogen": 0}, "what": "one cell of amorphous Ga₀.₈Y₀.₂O₁.₅", "formula": "Ga37Y9O69", "method": "Quenched from the melt with the learned potential PET-MAD, which also gave the vibrations, and relaxed with its cell in r²SCAN (our DFT code). The gap with vibrations is from one snapshot, so its difference from the gap at rest is noisy. A gap is at Γ. It passes over one filled level for every 20 anions, and up to as many empty ones that are spread over fewer than ten atoms. The optical permittivity is from r²SCAN in VASP.", "check_against_measurements": {"summary": "Barriers for holes were compared with 18 photoemission values from three groups, mostly of simple oxides on GaN. A change of insulator within one group's values was 0.63 eV off, against 1.03 eV for predicting no change, but among the metal oxides alone it was hardly better than predicting no change. Barriers for electrons failed the same check (1.6 eV off, no better than no change), and oxynitrides, the interface's own dipole and the other properties are unchecked.", "properties": {"barrier for holes": {"bar": "missed, with an error in a change of 0.63 eV, where 0.5 was allowed and predicting no change gives 1.03", "least_change_taken_as_resolved": "0.65 eV"}}, "failed": {"barrier for electrons": "an error in a change of 1.63 eV, against a bar of 0.50 and 1.60 for predicting no change"}}, "known_limit": "Against 12 measured cases on GaN and SiC, ten of this method's conduction edges were within about 0.8 eV, as often high as low. MgO's was about 3 eV too low, and that of an oxide of Al and Ti 1.5 eV too high. So a change in the barrier for electrons between insulators was no better than predicting none.", "caveats": ["By our own rule, a cell is partly crystallised if its cations' strongest Bragg peak is over half a perfect crystal's. Glassy ones have 0.15 to 0.4 of it, and some lie between.", "The hybrid's gaps of these glasses can miss those of real films by about 2 eV either way. Silica's is 9.9 eV against a measured 8.9 (Afanas'ev and Stesmans, 2000), and MgO's barriers on GaN are 2.3 eV for holes and 0.1 for electrons, against a measured 1.2 and 2.8 (Supardan and colleagues, 2019)."], "quench_ps": 14.7, "partly_crystallised": false, "density_g_cm3": 5.053, "optical_permittivity_zz": 3.464, "gap_ev": {"r2scan": 3.013, "hse06": 4.133, "dielectric_dependent_pbe0": 5.25, "dielectric_dependent_pbe0_with_vibrations": 4.738}, "cations": {"Ga": {"anions_around": 4.324, "median_bond_angstrom": 1.868}, "Y": {"anions_around": 6.556, "median_bond_angstrom": 2.317}}, "largest_force_left_ev_angstrom": 0.035, "structure_from_learned_potential": {"lattice_angstrom": [[11.384, 0.0, 0.0], [0.0, 11.384, 0.0], [0.0, 0.0, 11.384]], "sites_fractional": [["Y", 0.5348, 0.9514, 0.7292], ["Ga", 0.6695, 0.7214, 0.1683], ["Ga", 0.5675, 0.618, 0.7712], ["Ga", 0.8624, 0.7565, 0.4039], ["Ga", 0.7854, 0.0475, 0.8039], ["O", 0.1164, 0.4294, 0.3407], ["O", 0.8527, 0.9767, 0.1832], ["O", 0.451, 0.2414, 0.8344], ["Ga", 0.0026, 0.9208, 0.196], ["Y", 0.3327, 0.2323, 0.6705], ["O", 0.3228, 0.384, 0.0297], ["O", 0.3638, 0.1119, 0.3667], ["Ga", 0.6297, 0.9738, 0.0277], ["O", 0.8547, 0.4972, 0.6364], ["O", 0.7591, 0.3926, 0.234], ["O", 0.4798, 0.4896, 0.8197], ["O", 0.3261, 0.8517, 0.0684], ["O", 0.4575, 0.0926, 0.5973], ["O", 0.0502, 0.0082, 0.066], ["Ga", 0.3319, 0.4687, 0.8873], ["O", 0.5148, 0.0103, 0.9194], ["Ga", 0.7279, 0.4375, 0.0775], ["Ga", 0.5669, 0.3497, 0.8225], ["Ga", 0.5902, 0.4453, 0.5639], ["O", 0.7306, 0.8922, 0.7891], ["O", 0.672, 0.3907, 0.9305], ["Y", 0.84, 0.364, 0.7997], ["O", 0.7232, 0.7757, 0.3121], ["O", 0.6624, 0.3513, 0.6925], ["Ga", 0.9462, 0.0594, 0.4779], ["O", 0.5129, 0.7221, 0.2102], ["Ga", 0.828, 0.6519, 0.6682], ["Ga", 0.5613, 0.1262, 0.2465], ["O", 0.5049, 0.8636, 0.5555], ["O", 0.9042, 0.1565, 0.8401], ["O", 0.1325, 0.7735, 0.9581], ["O", 0.4958, 0.2072, 0.1073], ["Ga", 0.2036, 0.9476, 0.6848], ["O", 0.7722, 0.7366, 0.5439], ["Ga", 0.0949, 0.4272, 0.7345], ["O", 0.922, 0.3295, 0.4172], ["Ga", 0.0266, 0.7845, 0.8369], ["O", 0.5761, 0.595, 0.614], ["Ga", 0.4276, 0.8615, 0.1928], ["Ga", 0.7493, 0.7765, 0.896], ["O", 0.3689, 0.3844, 0.2786], ["O", 0.118, 0.5167, 0.5981], ["O", 0.561, 0.4651, 0.1552], ["O", 0.6676, 0.8138, 0.0309], ["Ga", 0.8191, 0.2537, 0.3031], ["Ga", 0.2055, 0.0904, 0.326], ["O", 0.8945, 0.9183, 0.4029], ["O", 0.7087, 0.3911, 0.4646], ["O", 0.2611, 0.3059, 0.5013], ["O", 0.2883, 0.1294, 0.9999], ["O", 0.9793, 0.7584, 0.2047], ["Ga", 0.2075, 0.4533, 0.4734], ["Y", 0.3968, 0.5753, 0.2812], ["O", 0.98, 0.7102, 0.6991], ["O", 0.9524, 0.2267, 0.2159], ["O", 0.6741, 0.0965, 0.7004], ["O", 0.2483, 0.3919, 0.7742], ["O", 0.2471, 0.6403, 0.181], ["O", 0.554, 0.5433, 0.3947], ["O", 0.7666, 0.6066, 0.0993], ["Y", 0.1987, 0.9653, 0.9573], ["O", 0.9405, 0.0465, 0.6331], ["O", 0.7279, 0.6416, 0.8042], ["Ga", 0.3349, 0.7537, 0.7963], ["Ga", 0.2502, 0.7075, 0.0413], ["Ga", 0.4334, 0.985, 0.4679], ["O", 0.7475, 0.0603, 0.9673], ["O", 0.3088, 0.6297, 0.9083], ["O", 0.0812, 0.2819, 0.9968], ["O", 0.0776, 0.1387, 0.4177], ["O", 0.192, 0.2194, 0.2283], ["O", 0.146, 0.9416, 0.2866], ["Ga", 0.9211, 0.6695, 0.0805], ["Ga", 0.7614, 0.004, 0.3162], ["Ga", 0.863, 0.4628, 0.4777], ["Ga", 0.4435, 0.1443, 0.9651], ["O", 0.0232, 0.5474, 0.1052], ["O", 0.2199, 0.7539, 0.6833], ["O", 0.2732, 0.5892, 0.4215], ["Y", 0.6352, 0.1843, 0.5396], ["O", 0.5384, 0.9792, 0.1643], ["O", 0.9123, 0.5993, 0.397], ["O", 0.186, 0.1148, 0.7191], ["O", 0.8048, 0.1304, 0.4252], ["O", 0.9027, 0.7543, 0.942], ["O", 0.8616, 0.359, 0.01], ["O", 0.0788, 0.9308, 0.7956], ["Ga", 0.4447, 0.3558, 0.1369], ["Ga", 0.6227, 0.4177, 0.3157], ["Ga", 0.3946, 0.2792, 0.4032], ["Ga", 0.0086, 0.4233, 0.0059], ["O", 0.4956, 0.7564, 0.796], ["O", 0.2517, 0.9543, 0.5286], ["O", 0.0038, 0.3035, 0.6914], ["O", 0.9999, 0.4843, 0.8526], ["O", 0.0982, 0.7479, 0.4494], ["O", 0.5529, 0.2634, 0.3433], ["O", 0.3706, 0.8616, 0.3481], ["Ga", 0.1091, 0.6784, 0.5968], ["Ga", 0.2148, 0.2526, 0.0723], ["O", 0.7199, 0.1471, 0.2138], ["O", 0.3258, 0.9199, 0.7952], ["Ga", 0.0564, 0.2812, 0.3268], ["Y", 0.9033, 0.1419, 0.0539], ["Ga", 0.2152, 0.8521, 0.4087], ["Ga", 0.0251, 0.1463, 0.7237], ["Y", 0.5959, 0.7272, 0.4658], ["Y", 0.089, 0.6091, 0.2917], ["O", 0.5971, 0.0283, 0.3873], ["O", 0.4793, 0.327, 0.5508]]}, "structure_after_r2scan": {"lattice_angstrom": [[11.604, -0.293, 0.302], [-0.293, 11.39, 0.049], [0.302, 0.049, 11.163]], "sites_fractional": [["Y", 0.5371, 0.9499, 0.7252], ["Ga", 0.6668, 0.7217, 0.164], ["Ga", 0.5682, 0.6237, 0.7761], ["Ga", 0.8577, 0.7546, 0.3868], ["Ga", 0.7965, 0.0469, 0.7824], ["O", 0.1229, 0.4319, 0.3493], ["O", 0.8399, 0.9747, 0.1884], ["O", 0.4504, 0.2423, 0.8392], ["Ga", 0.9887, 0.9268, 0.2229], ["Y", 0.337, 0.2369, 0.677], ["O", 0.3253, 0.3826, 0.0343], ["O", 0.357, 0.1159, 0.3731], ["Ga", 0.6294, 0.9711, 0.0145], ["O", 0.8483, 0.4981, 0.639], ["O", 0.7651, 0.4017, 0.2319], ["O", 0.4866, 0.49, 0.8359], ["O", 0.3236, 0.8531, 0.0704], ["O", 0.4554, 0.0904, 0.6015], ["O", 0.0412, 0.0107, 0.0825], ["Ga", 0.3335, 0.471, 0.8923], ["O", 0.5126, 0.0088, 0.9167], ["Ga", 0.7319, 0.4407, 0.0732], ["Ga", 0.5693, 0.3519, 0.8314], ["Ga", 0.5944, 0.4389, 0.5755], ["O", 0.7315, 0.8926, 0.7812], ["O", 0.6835, 0.3949, 0.9236], ["Y", 0.8455, 0.3618, 0.7973], ["O", 0.7183, 0.7765, 0.3094], ["O", 0.6599, 0.3418, 0.6925], ["Ga", 0.9345, 0.0506, 0.4775], ["O", 0.5095, 0.7256, 0.1989], ["Ga", 0.8278, 0.6556, 0.661], ["Ga", 0.5582, 0.1363, 0.2368], ["O", 0.5044, 0.8655, 0.5492], ["O", 0.9089, 0.1614, 0.838], ["O", 0.1231, 0.7613, 0.9781], ["O", 0.4888, 0.2066, 0.1039], ["Ga", 0.2058, 0.9578, 0.6931], ["O", 0.7717, 0.7386, 0.5378], ["Ga", 0.1054, 0.4262, 0.7364], ["O", 0.915, 0.3293, 0.4174], ["Ga", 0.047, 0.7662, 0.8306], ["O", 0.5778, 0.5883, 0.6173], ["Ga", 0.4298, 0.8627, 0.187], ["Ga", 0.7626, 0.7821, 0.8898], ["O", 0.3716, 0.385, 0.2808], ["O", 0.1182, 0.5136, 0.596], ["O", 0.5705, 0.4587, 0.1458], ["O", 0.67, 0.8142, 0.0236], ["Ga", 0.8213, 0.2641, 0.2958], ["Ga", 0.2028, 0.0957, 0.3323], ["O", 0.9312, 0.9078, 0.3947], ["O", 0.704, 0.3933, 0.462], ["O", 0.2627, 0.3056, 0.5089], ["O", 0.2808, 0.1253, 0.9998], ["O", 0.9647, 0.759, 0.2148], ["Ga", 0.2187, 0.4538, 0.4773], ["Y", 0.3983, 0.5767, 0.2844], ["O", 0.9771, 0.7138, 0.6883], ["O", 0.9562, 0.233, 0.213], ["O", 0.6792, 0.0931, 0.6898], ["O", 0.2542, 0.3961, 0.7756], ["O", 0.2449, 0.6406, 0.1963], ["O", 0.5635, 0.5537, 0.3777], ["O", 0.767, 0.6111, 0.0965], ["Y", 0.1858, 0.9559, 0.9762], ["O", 0.929, 0.0468, 0.64], ["O", 0.7248, 0.648, 0.8015], ["Ga", 0.331, 0.7523, 0.7975], ["Ga", 0.2469, 0.7058, 0.051], ["Ga", 0.4279, 0.9834, 0.4689], ["O", 0.7514, 0.0585, 0.9565], ["O", 0.3101, 0.6291, 0.9181], ["O", 0.0875, 0.2896, 0.9939], ["O", 0.0692, 0.1391, 0.4229], ["O", 0.1899, 0.2228, 0.2313], ["O", 0.152, 0.9461, 0.286], ["Ga", 0.9226, 0.6759, 0.0781], ["Ga", 0.7376, 0.0186, 0.3045], ["Ga", 0.8565, 0.4612, 0.4788], ["Ga", 0.4365, 0.1353, 0.9655], ["O", 0.0133, 0.5496, 0.1053], ["O", 0.1941, 0.7261, 0.7227], ["O", 0.3153, 0.5813, 0.453], ["Y", 0.6295, 0.1849, 0.5376], ["O", 0.5432, 0.9836, 0.1591], ["O", 0.9051, 0.598, 0.396], ["O", 0.1822, 0.1198, 0.7114], ["O", 0.8009, 0.1176, 0.423], ["O", 0.9087, 0.7526, 0.9333], ["O", 0.8619, 0.3541, 0.0079], ["O", 0.084, 0.9249, 0.8057], ["Ga", 0.4457, 0.3562, 0.1351], ["Ga", 0.6253, 0.424, 0.3114], ["Ga", 0.395, 0.2808, 0.4062], ["Ga", 0.0078, 0.4224, 0.0066], ["O", 0.4888, 0.7554, 0.7864], ["O", 0.2523, 0.9396, 0.535], ["O", 0.0123, 0.3071, 0.682], ["O", 0.0062, 0.4855, 0.8509], ["O", 0.1193, 0.7279, 0.4418], ["O", 0.5508, 0.2693, 0.3375], ["O", 0.3714, 0.8682, 0.3446], ["Ga", 0.1103, 0.6728, 0.5965], ["Ga", 0.2118, 0.2522, 0.0705], ["O", 0.7202, 0.1606, 0.2065], ["O", 0.3229, 0.9168, 0.7944], ["Ga", 0.0555, 0.282, 0.3311], ["Y", 0.9, 0.1384, 0.0516], ["Ga", 0.2166, 0.8528, 0.4006], ["Ga", 0.0272, 0.152, 0.7161], ["Y", 0.5945, 0.7231, 0.4709], ["Y", 0.0737, 0.6007, 0.2873], ["O", 0.5856, 0.0397, 0.38], ["O", 0.4787, 0.326, 0.5528]]}, "run_times": ["r²SCAN and HSE06 on the channel's crystal in our DFT code (8 atoms): 8 s on 16 vCPUs (Intel Xeon).", "melt, quench and vibrations of the glass with PET-MAD, 6 runs (115 atoms): 2,628 to 3,649 s each on 4 vCPUs (AMD EPYC).", "r²SCAN relaxation of the glass in our DFT code, 6 runs (115 atoms): 201 to 495 s each on 16 vCPUs (AMD EPYC).", "levels of the glass in our DFT code, once with HSE06 and twice with dielectric-dependent PBE0, 6 runs (115 atoms): 337 to 720 s each on 16 vCPUs (AMD EPYC, Intel Xeon).", "melt and quench of the insulator on the channel with PET-MAD, 10 runs (290 atoms): 922 to 2,037 s each on 16 vCPUs (AMD EPYC, Intel Xeon).", "r²SCAN relaxation of the stack in our DFT code, 10 runs (386 atoms): 173 to 498 s each on 16 vCPUs (AMD EPYC, Intel Xeon)."]}